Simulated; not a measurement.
{"formula": "Rb2LaPmSe4", "space_group": "P2/m", "property": "effective masses", "method": {"name": "r²SCAN+rVV10 without spin–orbit coupling or phonons, as the bare bands' conductivity masses, averaged over each edge's carriers at 300 K", "program": "Our DFT code and BoltzTraP2 26.3.1", "known_error": "We have no test with 4f electrons in the core, and in our tests against HSE06 with spin–orbit coupling, r²SCAN's mean masses were 8% off for the electrons of 12 semiconductors and 13% off for the holes of nine, which were mostly too light."}, "notes": ["A carrier's mass is the harmonic mean over directions.", "The distance to the next band is the least at one k-point, among the states within 0.1 eV of the edge.", "Real 4f levels, which are left out, can lie within the gap, and then take the place of a band edge.", "Coordinates of k are in the reciprocal axes of the conventional cell.", "The remaining notes are on the crystal's structure and ground state.", "Pm is calculated as trivalent, with its 4f electrons held in the core, so their moment and levels are left out. Its PAW file is pslibrary's, regenerated with an added f projector that was set by agreement with VASP.", "The gap in r²SCAN+rVV10 is usually too narrow, but the 4f levels that are left out, above all Pr's and Tb's, can really lie inside a wide gap, and make the real one narrower still."], "values": {"electron_mass_mₑ": 0.62, "electron_masses_by_direction_mₑ": {"at 10° from a": 0.57, "along b": 0.58, "at 10° from the normal to the ab plane": 0.76}, "electron_density_of_states_mass_mₑ": 0.94, "effective_density_of_conduction_states_at_300_K_per_cm3": 2.3e+19, "conduction_bottom_at": "zone-boundary point k = (0.5, 0.5, −0.5)", "distance_to_the_next_conduction_band_eV": 0.04, "hole_mass_mₑ": 0.92, "hole_masses_by_direction_mₑ": {"along a": 0.66, "along b": 0.68, "normal to the ab plane": 3.3}, "hole_density_of_states_mass_mₑ": 1.6, "effective_density_of_valence_states_at_300_K_per_cm3": 5e+19, "valence_top_at": "Γ", "distance_to_the_next_valence_band_eV": 0.0}, "structure": {"cell": {"a": 7.574, "b": 4.372, "c": 8.291, "beta": 107.71}, "sites": [["Rb", "1a", 0, 0, 0], ["Rb", "1e", 0.5, 0.5, 0], ["La", "1f", 0, 0.5, 0.5], ["Pm", "1g", 0.5, 0, 0.5], ["Se", "2m", 0.2403, 0, 0.7045], ["Se", "2n", 0.2709, 0.5, 0.2973]], "relaxed_in": "r²SCAN+rVV10", "starting_structure": "a calculated one from the Alexandria database"}, "ground_state": {"method": "r²SCAN+rVV10", "program": "our DFT code", "energy_above_hull_meV_per_atom": 2, "magnetic_order_without_4f_moments": "none"}, "run_times": {"this_property": ["Our DFT code, r²SCAN+rVV10 single point with band energies, 6 runs (8 atoms, 36 k-points): from 7 s (bands at 288 k-points) to 18 s (bands at 320 k-points) on 16 vCPUs, summing to 77 s.", "BoltzTraP2, band interpolation and Boltzmann transport (8 atoms, 7 bands, 674 irreducible k-points): 36 s on 4 vCPUs (AMD EPYC).", "Together these used 23 vCPU-minutes."]}}